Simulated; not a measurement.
{"formula": "Ga3AlO6", "space_group": "P-1", "property": "large polarons", "method": {"name": "r²SCAN, by Fröhlich's model and Feynman's solution of it, from the band masses, the Born charges and the vibrations at Γ", "program": "dft", "known_error": "In our tests on six simple semiconductors and halides, the electrons' coupling lay within 20% of the value that follows from measurements in five (listed by Devreese, arXiv:cond-mat/0004497) and was half of it in CuCl (whose measured phonon we took from memory), and holes, edges of d or f bands and compounds of Pb, Bi or Po weren't tested."}, "notes": ["Masses are in electron masses, at the polar phonons' energy from each band edge, and α is the Fröhlich coupling. The model leaves out short-range forces, which can trap a carrier whatever its α.", "Here k is in the reciprocal vectors of the cell that is given.", "The remaining notes are on the crystal's structure and ground state.", "The gap in r²SCAN is typically 20 to 30% too narrow, by our tests."], "values": {"electron_frohlich_coupling": 1.37, "electron_polaron_binding_meV": 109, "electron_polaron_mass_m_e": 0.39, "hole_frohlich_coupling": null, "hole_polaron_binding_meV": null, "hole_polaron_mass_m_e": null, "mean_longitudinal_polar_phonon_meV": 78}, "structure": {"cell": {"a": 6.001, "b": 6.244, "c": 6.498, "alpha": 71.31, "beta": 62.51, "gamma": 76.06}, "sites": [["Ga", "2i", 0.0764, 0.3186, 0.1892], ["Ga", "2i", 0.1054, 0.1787, 0.7049], ["Ga", "2i", 0.401, 0.8149, 0.2957], ["Al", "2i", 0.4206, 0.6808, 0.8207], ["O", "2i", 0.0618, 0.6551, 0.0613], ["O", "2i", 0.1294, 0.9929, 0.248], ["O", "2i", 0.2335, 0.3286, 0.3884], ["O", "2i", 0.2851, 0.6709, 0.6145], ["O", "2i", 0.3706, 0.998, 0.7633], ["O", "2i", 0.4497, 0.352, 0.9365]], "relaxed_in": "r²SCAN", "starting_structure": "an ordered model of a disordered alloy, made by putting other elements into a structure from the Materials Project or the Crystallography Open Database and relaxing it with the learned potential PET-OMat"}, "ground_state": {"method": "r²SCAN", "program": "dft", "energy_above_hull_meV_per_atom": 3, "magnetic_order": "none"}, "notes_on_the_results": {"notes": ["ε∞ is 3.55 and ε₀ is 10.3, and 1/ε∞ − 1/ε₀, as a mean over directions, is 0.184. The longitudinal polar modes that screen most lie between 40 and 100 meV.", "Electrons, at Γ: the conductivity mass is 0.31, and α uses ⟨√m⟩² = 0.31. Summed over the polar modes, α is 1.37, and with a mean phonon of 78 meV the length √(ħ/2mω) is 12.7 Å. The polaron is bound by 109 meV, and its mass is 0.39.", "Holes, at a point near k = (0.14, 0.52, 0.58): the conductivity mass is 4.3, and α uses ⟨√m⟩² = 4.7. Summed over the polar modes, α is 5.34, and with a mean phonon of 78 meV the length √(ħ/2mω) is 3.2 Å. The polaron is bound by 451 meV, and its mass is 25. With the band's anisotropy, the coupling is taken to add to the polaron's mass as α = 5.72 would in a round band. The polaron's mass is unsure, since at so strong a coupling it rises steeply with any error in α, and the carrier may trap itself. None of these numbers for the holes counts as a value, since in r²SCAN another valley at Γ, or a flat stretch of the band, lies within 0.05 eV of their edge, and the model leaves that out."]}, "run_times": {"this_property": ["r²SCAN DFPT Γ-point phonons, permittivity and Born charges with their ground state (20 atoms, 48 k-points, 48-point k-mesh for the density and further k-points of its own for the field's response): 53 s on 16 vCPUs (AMD EPYC).", "r²SCAN single point with band energies, 2 runs (20 atoms, 48 k-points): 11 s (bands at 189 k-points) and 14 s (bands at 393 k-points) on 16 vCPUs (AMD EPYC).", "r²SCAN single point with band energies, 4 runs (20 atoms, 48 k-points): from 8 s (bands at 1 k-point) to 11 s (bands at 22 k-points) on 4 vCPUs (AMD EPYC), summing to 39 s.", "Together these used 23 vCPU-minutes."]}}